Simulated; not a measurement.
{"formula": "ThCu4Au", "space_group": "F-43m", "property": "electric field gradients and quadrupole couplings", "method": {"name": "r²SCAN", "program": "dft", "known_error": "In our tests on 74 crystals, 83 quadrupole couplings of various elements lay typically 10% from the measured ones, and within 25% four times in five, though small ones can be far off."}, "notes": ["The gradients are for atoms at rest. Vzz is the tensor's principal value of largest size. A coupling is the size of eQVzz/h, for the isotope's tabulated quadrupole moment Q (Stone, IAEA, INDC(NDS)-0833, 2021).", "Spin–orbit coupling is left out, which can move the gradients at and beside Th and Au. In our tests it moved some heavy elements' by next to nothing, and Bi's in Bi₂Se₃ by over half."], "values": {"sites": {"Th": {"Vzz_1e21_V_per_m2": 0.0}, "Cu": {"Vzz_1e21_V_per_m2": -5.2, "asymmetry": 0.0, "Vzz_axis": "along ⟨111⟩", "isotope": "63Cu", "quadrupole_coupling_size_MHz": 27.7, "highest_NQR_line_MHz": 13.8}, "Au": {"Vzz_1e21_V_per_m2": 0.0}}}, "structure": {"cell": {"a": 7.21}, "sites": [["Th", "4a", 0, 0, 0], ["Cu", "16e", 0.6233, 0.6233, 0.6233], ["Au", "4c", 0.25, 0.25, 0.25]], "relaxed_in": "r²SCAN", "starting_structure": "a calculated one from the Alexandria database"}, "ground_state": {"method": "r²SCAN", "program": "dft", "energy_above_hull_meV_per_atom": 0, "magnetic_order": "none"}, "notes_on_the_results": {"notes": ["Among the atoms of Cu, Vzz lies along 4 different directions.", "By Löwdin's projections, Cu's d orbitals hold 9.72 electrons, and dxy + dx²−y² − (dxz + dyz)/2 − dz² is −0.02, with z along the axis of Vzz. These counts move charge from anions to cations, so they compare only between sites with like neighbours, and to about 0.03 electron. A positive imbalance makes Vzz more positive, but uneven p orbitals, which aren't counted, often outweigh it."]}, "run_times": {"this_property": ["r²SCAN single point with electric field gradients, 2 runs (6 atoms): 28 s (2,000 k-points) and 38 s (16×16×16 k-mesh) on 4 vCPUs (Intel Xeon).", "r²SCAN single point (6 atoms, 1,024 k-points): 15 s on 4 vCPUs (Intel Xeon).", "Together these used 5.4 vCPU-minutes."]}}